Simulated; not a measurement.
{"formula": "CuZn2F6", "space_group": "Pnnm", "property": "relaxed structure and formation energy", "method": {"name": "r²SCAN+U (U = 3 eV on Cu)", "program": "dft", "known_error": "On oxides, oxysalts and halides of mono- and divalent Cu in our tests, each left out of the fit of its elements' energies, it missed measured formation enthalpies by 0.02 eV per atom on average. Its competing phases and elements may have used any of our builds. Put on one zero, their energies agreed within 0.13 meV per atom in nine of ten, but about one magnetic run in fifty ended in another state."}, "notes": ["A learned potential took the relaxation's first steps, and DFT finished it. No distortion of lower symmetry was looked for, except any that an order of spins or orbitals brings, so the crystal may be unstable against one.", "The hull is built from a list of measured and predicted phases of these elements, in the same method. Most of those were relaxed by a learned potential and then loosely by DFT, which in a few left the potential's cell as it was.", "The energies of the metals with a U, and of O₂, F₂ and Cl₂, each have a shift that is fitted to measured formation enthalpies.", "A label such as F1 counts that element's sites, in the structure's order.", "The formation energy is relative to Cu's fitted energy, hcp Zn and F₂'s fitted energy.", "In our tests on five chlorides and bromides, the gap in r²SCAN with a U was up to 1.5 eV too narrow. We have tested no fluoride, whose gap may be several eV too narrow.", "r²SCAN+U can choose the wrong magnetic order, or give one to a crystal that really has none."], "caution": "Some of these results are doubtful; see the notes after them.", "structure": {"cell": {"a": 4.731, "b": 5.186, "c": 8.841}, "sites": [["Cu", "2a", 0, 0, 0], ["Zn", "4f", 0, 0.5, 0.1883], ["F", "4g", 0.1917, 0.3185, 0], ["F", "8h", 0.2383, 0.8248, 0.1706]], "relaxed_in": "r²SCAN+U (U = 3 eV on Cu)", "before_relaxation": {"source": "a calculated one from the Alexandria database", "space_group": "P2_1/c", "cell": {"a": 5.325, "b": 4.872, "c": 10.116, "beta": 117.66}, "sites": [["Cu", "2a", 0, 0, 0], ["Zn", "4e", 0.3202, 0.0369, 0.8106], ["F", "4e", 0.0043, 0.2005, 0.1712], ["F", "4e", 0.3219, 0.1846, 0.0037], ["F", "4e", 0.3535, 0.7252, 0.1714]]}}, "values": {"formation_energy_eV_per_atom": -2.326, "energy_above_hull_meV_per_atom": 37, "band_gap_eV": 2.83, "gap_is_direct": true, "least_direct_gap_eV": 2.83, "density_g_per_cm3": 4.72, "volume_Å3_per_atom": 12.05, "magnetic_order": "ferromagnetic", "kind_of_order_is_decided_in_this_method": false, "net_moment_μB_per_formula_unit": 1.0, "dimensions_of_bonding": 3, "is_polar": false, "nearest_neighbours_Å": {"Cu–F": 1.88, "Zn–F": 1.98}, "neighbours": {"Cu": "6 F (2 at 1.88 and 4 at 2.09 Å) [CuF₆ octahedron, uneven bonds, angles 83 to 97°]", "Zn": "6 F (2 at 1.98, 2 at 2.03 and 2 at 2.12 Å) [ZnF₆ octahedron, angles 76 to 102°]", "F1": "1 Cu at 1.88 Å and 2 Zn at 2.12 Å", "F2": "2 Zn at 1.98 and 2.03 Å and 1 Cu at 2.09 Å"}, "shortest_distances_of_other_pairs_Å": {"Cu–Zn": 3.08, "Zn–Zn": 3.33}, "lowest_mixture_of_other_formulas": [{"formula": "ZnF2", "space_group": "P4_2/mnm", "share_of_atoms": 0.667, "formation_energy_eV_per_atom": -2.605, "structure_is_from": "the Materials Project"}, {"formula": "CuF2", "space_group": "P2_1/c", "share_of_atoms": 0.333, "formation_energy_eV_per_atom": -1.878, "structure_is_from": "the Materials Project"}], "energy_above_that_mixture_meV_per_atom": 37}, "notes_on_the_results": {"notes": ["The lowest orders that were compared lie within 1 meV per magnetic atom of each other, so in this method the crystal would order only below about 10 K, if at all, unless other pairs of spins couple more strongly.", "The crystal's relaxation began in space group P2_1/c with 18 atoms in the primitive cell, and ended within 0.03 Å of the higher symmetry of space group Pnnm.", "Through its 6 F, Cu shares edges with 4 Zn, and corners with 4 Zn. Through its 6 F, Zn shares edges with 2 Cu and 1 Zn, and corners with 2 Cu and 4 Zn (Zn–F–Zn 133°).", "Another structure of this formula, one from Alexandria in space group P4_2/mnm, lies 24 meV per atom below the crystal. That structure has a formation energy of −2.350 eV per atom and 11.4 Å³ per atom, and is listed with 18 atoms in its primitive cell. On its own mesh of k-points, that structure's gap is 2.5 eV in r²SCAN+U (a full calculation may find another magnetic order, and a gap that differs by about 1 eV).", "The magnetic order is undecided, since the lowest states are too close to rank with confidence.", "Occupations of the d shells' natural orbitals, out of 1 for each spin, with U = 3 eV on Cu: Cu, majority 1.00 × 3, 0.99 × 2 and minority 1.00 × 4, 0.19.", "The electrons with a U may settle in several states, and this is the lowest that a search found in this cell.", "The band gap is direct, at Γ. Both edges of the gap belong to the minority spin. The conduction bands are as low at a point near k = (0, 0.25, 0), to within 0.01 eV. Here k is in the reciprocal axes of the conventional cell."]}, "run_times": {"relaxation_and_ground_state": ["The learned potential PET-MAD, first guess at the structure, which DFT may not use (18 atoms): 15 s on 4 vCPUs (AMD EPYC).", "r²SCAN+U single point, 7 runs (18 atoms): from 10 s (24 k-points, spin-polarised, light settings) to 22 s (48 k-points, spin-polarised, light settings) on 4 vCPUs (AMD EPYC), summing to 2.0 min.", "r²SCAN+U single point, 5 runs (spin-polarised, light settings): from 11 s (18 atoms, 48 k-points) to 17 s (36 atoms, 24 k-points) on 16 vCPUs (AMD EPYC), summing to 69 s.", "r²SCAN+U search for the lowest filling of the orbitals, 2 runs (18 atoms, spin-polarised, light settings): 13 s (18 k-points) and 58 s (12 k-points) on 4 vCPUs (AMD EPYC).", "r²SCAN+U relaxation, 10 runs (spin-polarised): from 13 s (18 atoms, 48 k-points, 2 steps) to 60 s (36 atoms, 96 k-points, 2 steps) on 16 vCPUs (AMD EPYC), summing to 5.3 min.", "r²SCAN+U single point with band energies, 2 runs (18 atoms, 192 k-points, spin-polarised): 20 s (bands at 15 k-points) and 27 s (bands at 113 k-points) on 16 vCPUs (AMD EPYC).", "Together these used 2.2 vCPU-hours."]}}